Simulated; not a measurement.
{"material": "amorphous SiO₂/largely crystalline HfO₂ with an oxide layer of 75% Lu and 25% Ga", "family": "dipole layers between amorphous silica and largely crystalline hafnia", "design": {"dopant": "Ga", "codopant": "Lu", "share": 75}, "added_cations_1e14_per_cm2": {"Ga": 1.81, "Lu": 5.44}, "method": "Learned potentials made this structure. NEP89 quenched the two films, and PET-MAD relaxed them, and then, with every mass set to 25 u, melted the middle of the stack at 5000 K, held it at 3200 K for 4.5 ps, cooled it to 1400 K in 9 ps and then to 100 K, and relaxed it. r²SCAN at 500 eV (PAW, Γ point, dipole correction) then relaxed it for up to 12 steps, towards 0.12 eV/Å. Atoms tagged 0 stayed where the potentials put them, and those tagged 2 moved as one body. The undoped stacks' and crystalline oxides' values were calculated beforehand in the DFT code, with the same PAW files. A threshold shift is the vacuum step of a blank, which is the same stack with a layer of HfO₂, less this stack's.", "check_against_measurements": "This method missed its check: for six elements, differences between mean shifts were 0.32 V off, where 0.25 was allowed and predicting no change gives 0.44. That supports a large change's direction, and not its size. The other quantities are unchecked. No measured shift was compared for Ga. No measured shift was compared for Lu.", "limits": "There is no silicon channel, gate metal or fixed charge, and the layer was put at the interface by hand. The potentials have no explicit long-range electrostatics. PET-MAD's energies favour large dipoles more than r²SCAN's do, so it probably exaggerates differences between layers. The slab's free faces can set its gap. The melt's height is fixed by an assumed volume for each oxide, which the added thickness mostly repeats.", "note": "This is one small glass. Its step scatters from glass to glass by 0.6 to 1.2 V, depending on the layer, so only the mean of many is a prediction. A state's shares are as the DFT code divides it among the atoms, and another division would give other shares.", "zero_of_the_shifts": "The blank only adds HfO₂ to HfO₂, which should shift nothing, yet its vacuum step lies 0.26 ± 0.05 V from that of the stack with no layer, for an unknown cause. So the zero of these shifts is unsure by about that much, and those from the blank were mostly more negative than the measured ones. This layer's mean shift is negative from the blank and positive from the stack with no layer, so the calculation doesn't show which way it moves a threshold.", "threshold_shift_of_all_cells_V": {"mean": -0.138, "standard_error": 0.07, "cells": 128, "mean_from_the_stack_with_no_layer": 0.127}, "r2SCAN": {"vacuum_step_hafnia_less_silica_eV": -1.556, "slab_gap_eV": 4.45, "highest_filled_state_shares": {"O": 0.87, "Si": 0.01, "Hf": 0.01, "Ga": 0.01, "Lu": 0.1}, "lowest_empty_state_shares": {"O": 0.42, "Si": 0.0, "Hf": 0.57, "Ga": 0.0, "Lu": 0.01}, "threshold_shift_V": -0.089, "largest_force_left_eV_per_angstrom": 0.117, "dopants": {"Ga": {"effective_coordination_number": 3.95, "oxygen_bond_angstrom": 1.868, "share_of_its_oxygens_on_Si": 0.38, "share_of_its_oxygens_on_Hf": 0.38}, "Lu": {"effective_coordination_number": 5.57, "oxygen_bond_angstrom": 2.224, "share_of_its_oxygens_on_Si": 0.19, "share_of_its_oxygens_on_Hf": 0.77}}, "Si_O_Si_bridges": 44, "oxygens_on_one_Si": 8, "O_O_bonds": 0}, "structure_from_the_learned_potentials": {"cell_angstrom": [10.5, 10.5, 29.0], "elements": "O O O O O O Si Si Si O O O Si O Si Si Si Si O O O O O Si O O O Si O O Si O O O Si O O O Si O O Si O O O O O Si Si O Si O O O O O Si O O Si O Si O Si Si Si O O Si O O O O Hf Hf O Hf Hf O O Hf O O O Hf O O O O O O O Hf O Hf O O O O O Hf Hf O O O Hf Hf Hf O Hf O Hf O O O Hf O Hf O O O O O Hf O O O O O Hf O O Hf O Hf O O O Hf O O Hf Hf O O O O Ga Lu O O O Lu Ga O O O Lu O Lu Lu O O Lu", "tags": "11001100000011010001100001110101101101101100000100001011100001010101011112222112122221212122212121222122211211112112121221211112221211111111221211111111111111111111", "positions_angstrom": [[0.529, 5.853, 12.101], [2.864, 5.174, 10.774], [2.245, 6.961, 6.134], [9.739, 0.756, 5.348], [9.879, 1.554, 9.968], [7.753, 10.37, 9.863], [4.377, 3.445, 6.916], [8.325, 4.834, 6.696], [2.793, 5.748, 7.063], [3.972, 4.904, 6.284], [1.731, 2.239, 8.986], [9.006, 8.667, 5.676], [5.644, 10.065, 12.4], [10.136, 9.171, 14.604], [6.05, 4.673, 8.924], [8.752, 0.741, 10.836], [5.438, 9.182, 6.752], [8.047, 7.608, 6.473], [8.058, 1.578, 7.119], [1.524, 1.011, 11.345], [3.489, 7.668, 10.714], [2.16, 9.079, 7.885], [0.265, 2.458, 6.924], [9.608, 6.411, 8.707], [4.755, 3.789, 8.476], [7.006, 3.915, 10.018], [1.877, 9.102, 12.314], [0.868, 10.031, 11.464], [3.973, 8.956, 6.077], [8.694, 4.501, 12.03], [6.451, 1.424, 6.996], [7.939, 1.946, 11.582], [2.146, 4.162, 13.266], [10.213, 9.863, 7.555], [9.422, 5.95, 11.836], [0.842, 3.526, 11.076], [1.187, 9.284, 5.477], [5.356, 5.895, 9.777], [6.24, 3.673, 14.207], [9.506, 5.06, 7.809], [9.266, 6.244, 10.25], [1.668, 4.727, 11.803], [5.422, 9.258, 8.395], [1.712, 4.614, 7.535], [3.032, 2.526, 6.802], [6.487, 8.022, 6.346], [5.645, 2.652, 6.284], [3.756, 6.283, 9.929], [9.346, 2.083, 6.258], [3.34, 6.514, 8.375], [2.411, 8.58, 6.349], [6.914, 4.845, 7.543], [7.256, 9.809, 12.779], [8.411, 7.38, 8.082], [0.646, 9.399, 10.014], [9.737, 10.292, 11.884], [0.869, 2.108, 10.333], [0.404, 7.352, 8.478], [8.251, 6.157, 5.759], [1.647, 2.975, 7.557], [6.047, 0.08, 6.193], [3.23, 8.116, 12.267], [5.942, 1.275, 8.529], [7.493, 3.528, 11.519], [10.173, 9.781, 5.934], [6.139, 10.403, 9.399], [8.738, 3.546, 5.775], [5.399, 10.437, 10.832], [0.667, 8.96, 8.499], [6.283, 3.735, 12.586], [4.614, 8.854, 12.707], [4.732, 3.738, 14.777], [8.818, 7.115, 19.723], [1.893, 4.495, 22.12], [8.89, 4.488, 22.126], [0.141, 0.353, 21.828], [0.146, 7.078, 23.221], [7.06, 8.234, 19.492], [5.494, 1.745, 19.67], [7.144, 5.604, 21.841], [7.09, 6.73, 15.73], [7.144, 0.354, 21.835], [5.396, 5.934, 23.652], [0.126, 3.075, 21.637], [3.642, 1.825, 23.221], [5.374, 9.546, 20.045], [1.891, 0.685, 23.638], [3.454, 1.478, 18.164], [5.39, 3.123, 23.605], [9.101, 6.342, 16.255], [1.901, 8.378, 23.584], [3.66, 8.327, 21.633], [0.137, 1.826, 23.22], [10.398, 4.276, 17.813], [3.651, 7.08, 23.22], [8.941, 4.314, 19.951], [8.897, 8.375, 23.598], [5.158, 6.316, 16.015], [1.897, 5.938, 23.644], [1.885, 3.125, 23.587], [5.396, 9.74, 22.116], [0.034, 8.387, 19.46], [8.893, 0.68, 23.646], [3.646, 0.354, 21.826], [5.401, 8.376, 23.596], [8.722, 0.396, 18.228], [5.17, 0.213, 18.265], [5.396, 4.489, 22.129], [5.263, 0.676, 16.259], [3.817, 2.952, 19.48], [1.85, 3.784, 19.715], [7.144, 2.988, 19.481], [5.388, 0.68, 23.644], [1.854, 9.12, 19.958], [5.43, 4.26, 19.942], [7.14, 1.826, 23.228], [7.022, 9.695, 18.056], [8.892, 9.739, 22.119], [0.412, 6.757, 18.294], [8.899, 5.933, 23.65], [3.65, 3.076, 21.64], [10.086, 2.627, 14.92], [3.648, 5.602, 21.836], [8.928, 5.736, 18.282], [3.155, 6.396, 18.697], [7.369, 4.387, 17.882], [7.325, 1.864, 17.801], [8.884, 3.123, 23.604], [7.138, 3.073, 21.643], [1.894, 9.744, 22.113], [8.913, 9.615, 19.932], [0.143, 5.601, 21.835], [3.684, 8.155, 19.512], [3.97, 9.188, 17.911], [10.445, 2.949, 19.382], [2.167, 4.014, 15.959], [8.822, 1.754, 19.816], [2.035, 1.474, 15.073], [1.865, 5.221, 17.655], [5.459, 7.063, 19.712], [0.14, 8.326, 21.635], [7.149, 7.08, 23.227], [6.7, 0.264, 14.996], [7.15, 8.324, 21.638], [8.506, 0.634, 16.0], [3.832, 4.052, 17.776], [1.925, 6.536, 16.117], [1.285, 3.132, 14.568], [3.414, 5.603, 14.812], [10.25, 9.347, 17.603], [7.15, 6.951, 17.762], [3.047, 6.881, 13.244], [8.4, 3.025, 16.183], [8.656, 8.755, 13.524], [7.002, 2.321, 14.744], [7.23, 4.795, 14.905], [10.383, 1.603, 17.782], [0.176, 7.724, 16.142], [5.354, 0.673, 13.523], [3.678, 2.304, 16.133], [5.287, 5.646, 18.159], [7.31, 8.586, 14.999], [8.789, 7.082, 12.793], [0.145, 0.602, 15.691]]}, "structure_after_r2SCAN": {"cell_angstrom": [10.5, 10.5, 29.0], "elements": "O O O O O O Si Si Si O O O Si O Si Si Si Si O O O O O Si O O O Si O O Si O O O Si O O O Si O O Si O O O O O Si Si O Si O O O O O Si O O Si O Si O Si Si Si O O Si O O O O Hf Hf O Hf Hf O O Hf O O O Hf O O O O O O O Hf O Hf O O O O O Hf Hf O O O Hf Hf Hf O Hf O Hf O O O Hf O Hf O O O O O Hf O O O O O Hf O O Hf O Hf O O O Hf O O Hf Hf O O O O Ga Lu O O O Lu Ga O O O Lu O Lu Lu O O Lu", "tags": "11001100000011010001100001110101101101101100000100001011100001010101011112222112122221212122212121222122211211112112121221211112221211111111221211111111111111111111", "positions_angstrom": [[0.445, 5.874, 12.057], [2.795, 5.195, 10.718], [2.245, 6.961, 6.134], [9.739, 0.756, 5.348], [9.824, 1.548, 9.888], [7.704, 10.344, 9.86], [4.377, 3.445, 6.916], [8.325, 4.834, 6.696], [2.793, 5.748, 7.063], [3.972, 4.904, 6.284], [1.731, 2.239, 8.986], [9.006, 8.667, 5.676], [5.509, 10.107, 12.334], [10.016, 9.139, 14.446], [6.05, 4.673, 8.924], [8.709, 0.749, 10.783], [5.438, 9.182, 6.752], [8.047, 7.608, 6.473], [8.058, 1.578, 7.119], [1.41, 1.075, 11.365], [3.462, 7.689, 10.667], [2.16, 9.079, 7.885], [0.265, 2.458, 6.924], [9.608, 6.411, 8.707], [4.755, 3.789, 8.476], [7.045, 3.904, 9.954], [1.832, 9.137, 12.278], [0.807, 10.067, 11.453], [3.973, 8.956, 6.077], [8.619, 4.498, 12.036], [6.451, 1.424, 6.996], [7.911, 1.947, 11.544], [2.038, 4.119, 13.126], [10.213, 9.863, 7.555], [9.335, 5.945, 11.807], [0.708, 3.593, 10.933], [1.187, 9.284, 5.477], [5.341, 5.874, 9.8], [6.079, 3.625, 14.048], [9.506, 5.06, 7.809], [9.191, 6.237, 10.227], [1.567, 4.747, 11.697], [5.422, 9.258, 8.395], [1.712, 4.614, 7.535], [3.032, 2.526, 6.802], [6.487, 8.022, 6.346], [5.645, 2.652, 6.284], [3.743, 6.287, 9.922], [9.346, 2.083, 6.258], [3.34, 6.514, 8.375], [2.411, 8.58, 6.349], [6.914, 4.845, 7.543], [7.121, 9.874, 12.735], [8.411, 7.38, 8.082], [0.637, 9.439, 9.997], [9.663, 10.29, 11.83], [0.794, 2.131, 10.285], [0.404, 7.352, 8.478], [8.251, 6.157, 5.759], [1.647, 2.975, 7.557], [6.047, 0.08, 6.193], [3.163, 8.133, 12.21], [5.942, 1.275, 8.529], [7.452, 3.516, 11.47], [10.173, 9.781, 5.934], [6.104, 10.404, 9.387], [8.738, 3.546, 5.775], [5.295, 10.466, 10.772], [0.667, 8.96, 8.499], [6.156, 3.701, 12.431], [4.541, 8.857, 12.674], [4.567, 3.685, 14.597], [8.569, 7.073, 19.514], [1.643, 4.43, 21.872], [8.64, 4.424, 21.878], [-0.108, 0.289, 21.58], [-0.103, 7.014, 22.973], [6.821, 8.202, 19.245], [5.281, 1.691, 19.366], [6.895, 5.539, 21.593], [6.892, 6.7, 15.521], [6.895, 0.29, 21.587], [5.146, 5.87, 23.404], [-0.124, 3.01, 21.389], [3.393, 1.761, 22.973], [5.105, 9.485, 19.799], [1.642, 0.621, 23.39], [3.186, 1.399, 17.944], [5.14, 3.058, 23.357], [8.884, 6.261, 16.051], [1.652, 8.314, 23.336], [3.411, 8.263, 21.385], [-0.112, 1.762, 22.972], [10.104, 4.18, 17.557], [3.402, 7.016, 22.972], [8.699, 4.263, 19.716], [8.647, 8.311, 23.35], [4.966, 6.274, 15.809], [1.648, 5.874, 23.396], [1.635, 3.06, 23.339], [5.147, 9.675, 21.868], [-0.206, 8.322, 19.227], [8.643, 0.616, 23.398], [3.396, 0.29, 21.578], [5.152, 8.312, 23.348], [8.511, 0.356, 18.006], [4.871, 0.122, 18.036], [5.146, 4.425, 21.881], [5.08, 0.656, 16.088], [3.587, 2.885, 19.236], [1.607, 3.744, 19.451], [6.913, 2.947, 19.231], [5.138, 0.615, 23.396], [1.614, 9.051, 19.722], [5.182, 4.195, 19.718], [6.891, 1.762, 22.98], [6.781, 9.702, 17.836], [8.642, 9.675, 21.871], [0.179, 6.658, 18.112], [8.65, 5.868, 23.402], [3.401, 3.011, 21.392], [9.937, 2.536, 14.711], [3.399, 5.538, 21.588], [8.678, 5.693, 18.086], [2.92, 6.304, 18.47], [7.094, 4.392, 17.682], [7.222, 1.894, 17.539], [8.634, 3.059, 23.356], [6.889, 3.008, 21.395], [1.645, 9.679, 21.865], [8.678, 9.561, 19.693], [-0.107, 5.536, 21.587], [3.431, 8.061, 19.272], [3.695, 9.084, 17.655], [10.202, 2.878, 19.157], [1.941, 3.921, 15.78], [8.585, 1.697, 19.61], [1.88, 1.398, 14.854], [1.616, 5.118, 17.458], [5.228, 7.014, 19.472], [-0.109, 8.261, 21.387], [6.899, 7.015, 22.979], [6.566, 0.259, 14.872], [6.901, 8.26, 21.39], [8.382, 0.594, 15.804], [3.636, 3.97, 17.537], [1.697, 6.442, 15.929], [1.124, 3.047, 14.349], [3.233, 5.544, 14.673], [10.034, 9.268, 17.388], [6.943, 6.948, 17.536], [2.945, 6.872, 13.14], [8.3, 3.063, 15.985], [8.509, 8.777, 13.415], [6.865, 2.298, 14.596], [7.052, 4.764, 14.728], [10.244, 1.504, 17.624], [-0.034, 7.634, 15.942], [5.181, 0.724, 13.423], [3.506, 2.238, 15.916], [5.075, 5.581, 17.933], [7.173, 8.566, 14.866], [8.667, 7.086, 12.726], [0.014, 0.527, 15.554]]}, "run_times": ["melt and quench of 2 cells with the learned potential PET-MAD, 64 runs (164 atoms): 2,304 to 6,166 s each on 4 vCPUs (AMD EPYC, Intel Xeon).", "r²SCAN relaxation, 128 runs (164 atoms): 111 to 1,505 s each on 16 vCPUs (AMD EPYC, Intel Xeon).", "HSE06 single point, 4 runs (164 atoms): 470 to 1,416 s each on 16 vCPUs (AMD EPYC, Intel Xeon)."]}